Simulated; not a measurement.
{"formula": "BaAgAuSn2", "space_group": "I-4m2", "property": "Mössbauer parameters", "of": {"nucleus": "197Au"}, "method": {"name": "r²SCAN", "program": "dft", "known_error": "Those of linear gold(I) were 11 to 38% too small, and those of square-planar gold(III) up to 1.9 mm/s off, most of all where the measured one is near zero."}, "notes": ["Spin–orbit coupling is left out, which can move the gradients at and beside Au and Sn. In our tests it moved some heavy elements' by next to nothing, and Bi's in Bi₂Se₃ by over half.", "The line was fitted to shifts from −1.47 to +2.45 mm/s, so one outside that range may be further off."], "values": {"sites": {"Au": {"isomer_shift_mm_per_s": null, "quadrupole_splitting_mm_per_s": -0.24, "Vzz_1e21_V_per_m2": -2.29, "asymmetry": 0, "Vzz_axis": "along c"}}}, "structure": {"cell": {"a": 4.858, "c": 11.362}, "sites": [["Ba", "2a", 0, 0, 0], ["Ag", "2c", 0, 0.5, 0.25], ["Au", "2d", 0, 0.5, 0.75], ["Sn", "4e", 0, 0, 0.3718]], "relaxed_in": "r²SCAN", "starting_structure": "a calculated one from the Alexandria database"}, "ground_state": {"method": "r²SCAN", "program": "dft", "energy_above_hull_meV_per_atom": 16, "magnetic_order": "none"}, "notes_on_the_results": {"notes": ["The parameters are for atoms at rest. Velocities are for the γ ray of 77.3 keV. The splitting has the sign of eQVzz, for the ground level's tabulated quadrupole moment Q of +547 mb (Stone, IAEA, INDC(NDS)-0833, 2021).", "At Au the isomer shift comes out as +2.53 mm/s.", "By Löwdin's projections in the DFT code, Au's d orbitals hold 9.67 electrons, and dxy + dx²−y² − (dxz + dyz)/2 − dz² is 0.00, with z along the axis of Vzz. These counts move charge from anions to cations, so they compare only between sites with like neighbours, and to about 0.03 electron. A positive imbalance makes Vzz more positive, but uneven p orbitals, which aren't counted, often outweigh it.", "The isomer shift is against a source in Pt, from the density at the nucleus by a straight line that is fitted to the measured shifts of 12 sites. It misses those by nearly a fifth of their range, so the shift isn't given as a value."]}, "run_times": {"this_property": ["r²SCAN single point with electric field gradients (5 atoms, 3,200 k-points): 46 s on 4 vCPUs (Intel Xeon).", "r²SCAN single point with electric field gradients on a coarser k-mesh as a check (5 atoms, 1,600 k-points): 37 s on 4 vCPUs (Intel Xeon).", "r²SCAN single point (5 atoms, 600 k-points): 26 s on 4 vCPUs (AMD EPYC).", "Together these used 7.3 vCPU-minutes."]}}